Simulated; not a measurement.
{"formula": "V4W3Mo4", "space_group": "C2/m", "property": "relaxed structure and formation energy", "method": {"name": "r²SCAN", "program": "dft", "known_error": "On alloys and other crystals with few anions or none in our tests, it missed measured formation enthalpies by 0.05 eV per atom and volumes by 1.5% on average. Its competing phases and elements may have used any of our builds. Put on one zero, their energies agreed within 0.13 meV per atom in nine of ten, but about one magnetic run in fifty ended in another state."}, "notes": ["A learned potential took the relaxation's first steps, and DFT finished it. No distortion of lower symmetry was looked for, except any that an order of spins or orbitals brings, so the crystal may be unstable against one.", "The values with spin–orbit coupling rest on a further run, with no atom moved. All the others leave it out.", "The hull is built from a list of measured and predicted phases of these elements, in the same method. Most of those were relaxed by a learned potential and then loosely by DFT, which in a few left the potential's cell as it was.", "In our tests the cohesive energies of 22 transition metals missed by 0.4 eV per atom on average, and a compound carries its elements' errors in proportion.", "The states at the Fermi level are averaged over about 0.1 eV.", "A label such as V1 counts that element's sites, in the structure's order.", "The formation energy is relative to bcc V, bcc W and bcc Mo.", "Our list of phases has no other structure of this formula, so none was compared."], "structure": {"cell": {"a": 27.784, "b": 4.354, "c": 2.701, "beta": 93.78}, "sites": [["V", "4i", 0.1819, 0, 0.4601], ["V", "4i", 0.4556, 0, 0.6334], ["W", "2a", 0, 0, 0], ["W", "4i", 0.3637, 0, 0.914], ["Mo", "4i", 0.0909, 0, 0.7262], ["Mo", "4i", 0.2729, 0, 0.1802]], "relaxed_in": "r²SCAN", "before_relaxation": {"source": "a calculated one from the Alexandria database", "space_group": "C2/m", "cell": {"a": 27.834, "b": 4.371, "c": 2.731, "beta": 93.87}, "sites": [["V", "4i", 0.1819, 0, 0.4593], ["V", "4i", 0.4557, 0, 0.6342], ["W", "2a", 0, 0, 0], ["W", "4i", 0.3638, 0, 0.9128], ["Mo", "4i", 0.0909, 0, 0.7263], ["Mo", "4i", 0.2729, 0, 0.1809]]}}, "values": {"formation_energy_eV_per_atom": -0.105, "energy_above_hull_meV_per_atom": 15, "cohesive_energy_eV_per_atom": 6.02, "band_gap_eV": 0.0, "states_at_fermi_level_per_eV_per_atom": 0.51, "unenhanced_sommerfeld_coefficient_mJ_per_K2_per_mol_of_atoms": 1.21, "density_g_per_cm3": 11.6, "volume_Å3_per_atom": 14.82, "magnetic_order": "none", "formation_energy_with_spin_orbit_eV_per_atom": -0.098, "band_gap_with_spin_orbit_eV": 0.0, "states_at_fermi_level_with_spin_orbit_per_eV_per_atom": 0.52, "dimensions_of_bonding": 3, "is_polar": false, "nearest_neighbours_Å": {"V–V": 2.61, "V–Mo": 2.66, "V–W": 2.66, "W–Mo": 2.67}, "neighbours": {"V1": "8 Mo (4 at 2.66 to 2.69 and 4 at 3.09 to 3.11 Å), 4 W (2 at 2.68 and 2 at 3.08 Å) and 2 V at 2.70 Å", "V2": "4 V (1 at 2.61, 2 at 2.70 and 1 at 3.06 Å), 6 W (3 at 2.66 to 2.71 and 3 at 3.08 to 3.11 Å) and 4 Mo (2 at 2.68 and 2 at 3.11 Å)", "W1": "8 V (4 at 2.66 and 4 at 3.08 Å), 4 Mo (2 at 2.68 and 2 at 3.09 Å) and 2 W at 2.70 Å", "W2": "6 Mo (3 at 2.67 and 3 at 3.10 Å), 6 V (3 at 2.68 to 2.71 and 3 at 3.08 to 3.11 Å) and 2 W at 2.70 Å", "Mo1": "6 W (3 at 2.67 to 2.68 and 3 at 3.09 to 3.10 Å), 6 V (1 at 2.67, 2 at 2.68 and 3 at 3.11 Å) and 2 Mo at 2.70 Å", "Mo2": "6 V (3 at 2.66 to 2.69 and 3 at 3.09 to 3.10 Å), 2 W at 2.67 and 3.10 Å and 6 Mo (2 at 2.67, 2 at 2.70 and 2 at 3.10 Å)"}, "lowest_mixture_of_other_formulas": [{"formula": "V2Mo3", "space_group": "R-3m", "share_of_atoms": 0.455, "formation_energy_eV_per_atom": -0.137, "structure_is_from": "Alexandria"}, {"formula": "VW2", "space_group": "I4/mmm", "share_of_atoms": 0.273, "formation_energy_eV_per_atom": -0.096, "structure_is_from": "OQMD"}, {"formula": "VWMo", "space_group": "I4mm", "share_of_atoms": 0.273, "formation_energy_eV_per_atom": -0.117, "structure_is_from": "OQMD"}], "energy_above_that_mixture_meV_per_atom": 15}, "notes_on_the_results": {"notes": ["The relaxed crystal is itself among the listed phases, one from Alexandria.", "No lower state came from starting with parallel or opposed spins."]}, "run_times": {"relaxation_and_ground_state": ["The learned potential PET-OMat, first guess at the structure, which DFT may not use (11 atoms): 10 s on 4 vCPUs (AMD EPYC).", "r²SCAN single point, 2 runs (11 atoms): 14 s (200 k-points, light settings) and 17 s (70 k-points, spin-polarised) on 4 vCPUs (AMD EPYC).", "r²SCAN single point, 9 runs: from 9 s (11 atoms, 200 k-points, spin-polarised, light settings) to 22 s (22 atoms, 100 k-points, spin-polarised, light settings) on 16 vCPUs (AMD EPYC), summing to 1.9 min.", "r²SCAN relaxation (11 atoms, 240 k-points, 6 steps): 15 s on 16 vCPUs (AMD EPYC).", "r²SCAN single point with band energies (11 atoms, 264 k-points, bands at 350 k-points): 19 s on 16 vCPUs (AMD EPYC).", "r²SCAN single point with density of states (11 atoms, 132 k-points, 1,056-point k-mesh for the density of states): 14 s on 16 vCPUs (AMD EPYC).", "r²SCAN+SOC single point with density of states (11 atoms, 132 k-points, 1,056-point k-mesh for the density of states): 45 s on 16 vCPUs (AMD EPYC).", "Together these used 59 vCPU-minutes."]}}